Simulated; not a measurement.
{"formula": "CuAg4In", "space_group": "P4/mmm", "property": "orbital make-up of the electronic states", "method": {"name": "r²SCAN, with Löwdin's projections of the states", "program": "our DFT code", "known_error": "In our tests on 61 crystals, our DFT code and VASP agreed within 0.05 eV on a centre and 1 point on a share nine times in ten, but another choice of orbitals often changes a share by 10 to 60% of itself, and typically moves a centre by 0.1 eV, or by 0.3 for an early metal's d and 0.7 for a metal's p."}, "notes": ["Our DFT code projects the states on free atoms' orbitals, made orthogonal by Löwdin's method, and our own script averages over energy, so counts and shares are approximate.", "A shell's centre is the mean energy of the middle 80% of its filled states, over all its element's atoms, and its marks are the means around their 10% and 90% points. Its count includes its share of the bonds, so a formally empty shell has one too.", "Energies are from the Fermi level, and states are counted down to −12 eV, or −17 for In 5s and In 5p. A shell may have gaps between its marks, so its centre is a mean and needn't be a level. Weight in a distant band can pull a mark far out, and the centre too.", "Densities of states are of both spins, and are converged to about 5%, except beside narrow peaks and in dips. Those at the Fermi level are averaged over about 0.1 eV, so beside a steep edge they take in its tail.", "These states are calculated without spin–orbit coupling, which would split In 5p."], "caution": "Some of these results are doubtful; see the notes after them.", "structure": {"cell": {"a": 3.009, "c": 11.413}, "sites": [["Cu", "1a", 0, 0, 0], ["Ag", "2g", 0, 0, 0.3116], ["Ag", "2h", 0.5, 0.5, 0.1398], ["In", "1d", 0.5, 0.5, 0.5]], "relaxed_in": "r²SCAN", "starting_structure": "a calculated one from the Alexandria database"}, "values": {"filled_shells": {"Cu 3d": {"electrons_per_atom": 9.8, "centre_eV": -2.46, "lower_mark_eV": -4.1, "upper_mark_eV": -1.9}, "Ag 4d": {"electrons_per_atom": 9.8, "centre_eV": -4.95, "lower_mark_eV": -6.1, "upper_mark_eV": -3.5}, "In 5s": {"electrons_per_atom": 1.2, "centre_eV": -5.84, "lower_mark_eV": -9.2, "upper_mark_eV": -1.1}, "In 5p": {"electrons_per_atom": 2.4, "centre_eV": -3.62, "lower_mark_eV": -7.7, "upper_mark_eV": -0.6}}, "states_at_the_fermi_level_per_eV_per_atom": 0.29, "mean_states_per_eV_per_atom_in_ranges_from_the_fermi_level": {"−1.5 to 0 eV": 0.3, "−0.3 to 0 eV": 0.29, "0 to 0.3 eV": 0.28, "0 to 1.5 eV": 0.25}, "shares_at_the_fermi_level_percent": {"In 5p": 23, "Ag 4d": 11, "In 5s": 6, "Cu 3d": 5, "the rest": 55}, "states_at_the_fermi_level_per_eV_per_atom_of_its_element": {"Cu 3d": 0.091, "Ag 4d": 0.048, "In 5s": 0.11, "In 5p": 0.39}}, "ground_state": {"method": "r²SCAN", "program": "our DFT code", "energy_above_hull_meV_per_atom": 82, "magnetic_order": "none"}, "notes_on_the_results": {"notes": ["Within 1.5 eV of the Fermi level the density of states, per eV and atom and averaged over about 0.1 eV, is highest (0.33) at the lower end of that range. Within 1.5 eV of the Fermi level it is lowest (0.22) at +1.15 eV.", "The rest of the states lies in shells that aren't named, such as most elements' outer s, or in no orbital, as between the atoms. At the Fermi level it is so large that the named shells are a poor description. Most metals' empty p shells aren't projected on, so their neighbours' counts and shares take in part of that weight.", "The remaining notes are on the crystal's structure and ground state.", "The crystal's relaxation moved far from the starting structure."]}, "run_times": {"this_property": ["Our DFT code, r²SCAN single point with density of states (6 atoms, 432 k-points, 2,904-point k-mesh for the density of states): 41 s on 4 vCPUs (Intel Xeon)."]}}